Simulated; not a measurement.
{"material": "amorphous Ta₂O₅", "defect": "W in place of Ta", "method": "These results are calculated by density functional theory, in the hybrid HSE06 unless a key names another functional. The film is modelled by 6 periodic cells, with no surface, which were chosen from 8 for a low energy and a wide gap. First the learned potential PET-MAD-S 1.6 quenched them from the melt at about 70 K/ps, with springs to keep hot anions from pairing. r²SCAN then aged each by keeping whichever of over 100 local disturbances lowered it, and r²SCAN+rVV10 relaxed it to zero stress. Plain r²SCAN then relaxed its atoms once more. Each site is a random Ta atom of a cell. The film only relaxes about the defect, and isn't melted or annealed with it, so an impurity that was there during growth may be bonded otherwise. Our plane-wave PAW DFT code relaxed each charge at fixed volume and spin, first in r²SCAN (500 eV) from distorted starts and from the neighbouring charges' structures, and then in HSE06 (450 eV) from the best of those, at Γ. Spin–orbit coupling and zero-point motion are left out. Charged cells have Kumagai and Oba's correction, and vertical levels that of Gake et al., both in our own code, with the film's dielectric constants from perturbation theory in r²SCAN, at Γ in one to three of its cells.", "known_error": "In our tests, mostly on vacancies, H and main-group guests in oxides and nitrides, a site's thermodynamic level in HSE06 moved by 0.05 eV in VASP at the same structures (root mean square), by 0.2 in a cell four times as large, and by 0.2 with 60% more starts, which moved a mean of six sites by 0.1. Most hardly moved, and a few by 1 eV or more. Those starts moved HSE06's vertical levels by 0.4 eV, and formation energies in both HSE06 and r²SCAN by 0.2, apart from two sites in Si₃N₄. Where we compared them, HSE06's gaps of such cells lay from about 1.5 eV under measured ones (SiO₂ and AlN) to about 1 over (Nb₂O₅), so whether a level near an edge is in a real film's gap isn't settled.", "check_against_measurements": "In HSE06, eleven vertical levels in amorphous oxides were 0.9 eV from measured absorption, photoemission and detrapping energies (root mean square), which misses our bar of 0.6, though an absorption also has the attraction that these leave out. The error in a change was 1.2 eV, against 2.1 for predicting none. HSE06's thermodynamic levels in two silicate glasses failed against redox potentials in melts: under 80% of pairs were in order, and changes were worse than predicting none. A melt compensates each charge and these cells don't, and the errors follow the defect's charge, by about 1 eV for each unit.", "definitions": "A level is the Fermi level at which two relaxed charges are equal in energy, whatever barrier lies between them. A vertical level keeps the atoms of its first charge, and has no attraction between electron and hole. Each method's edges are its own highest filled and lowest empty levels of the same cell with nothing added. They can be tail states, and they and the film's own traps can lie on the miscoordinated atoms that a fast quench leaves. U is the level at which a charge gains an electron less that at which it loses one. It is given only at sites where every carrier is on or beside the defect, and the spin on the W changes in both steps with no bond between anions made or broken, so its mean needn't be the difference of the mean levels. A carrier counts as spread if under about half of it lies in a sphere of 15 atoms' volume. So small a cell can't hold a shallow, hydrogen-like state. A state with no unpaired electron is spin-restricted. Each method has its own state of each charge, which is the lowest that it found, except that one with a spread carrier has to be 0.7 eV lower to count, and one with a carrier trapped elsewhere 0.5 eV. Charges that weren't tried can be lower, as the film itself can trap further carriers. A bond is any contact within 0.45 Å of the covalent radii's sum that no third atom bridges at over 80°. Formation energies have the Fermi level at the method's own valence edge, and exchange atoms with bcc W and bcc Ta. They leave out what the glass itself gained, where undoing the defect shows a gain. If the W held all the change, its formal valence would be the charge plus 5. An atom's spin or share is that in its Voronoi cell.", "charges_tried": ["+1", "0", "−1", "−2"], "site": "2 of 6", "place_angstrom": [5.6, 1.16, 0.05], "bonds_of_the_Ta_that_was_there_in_r2scan": "O at 1.92, O at 1.93, O at 1.98, O at 1.99, O at 2.02, O at 2.08 Å", "the_host_cells_atoms_by_number_of_bonds_in_r2scan": {"O": {"2": 39, "3": 36}, "Ta": {"5": 3, "6": 19, "7": 7, "8": 1}}, "structure_before_relaxing_made_from_the_r2scan_host": {"lattice_angstrom": [[10.972, 0.326, 0.178], [0.326, 10.692, 0.306], [0.178, 0.302, 11.403]], "positions_angstrom": {"O1": [9.12, 1.11, 5.41], "O2": [6.64, 9.66, 9.04], "O3": [6.94, 6.23, 7.43], "O4": [2.41, 11.3, 6.2], "O5": [-0.69, 6.85, 5.86], "O6": [0.71, 10.57, 8.87], "O7": [4.7, 2.61, 10.35], "O8": [5.0, 7.22, 8.99], "O9": [5.05, 10.96, 4.93], "O10": [4.13, 5.21, 5.41], "O11": [1.78, 2.2, 9.85], "O12": [7.24, 2.14, 0.61], "O13": [6.12, 8.64, 3.87], "O14": [2.3, 6.56, 7.61], "O15": [3.1, 6.68, 10.69], "O16": [1.21, -0.17, 0.06], "O17": [9.2, 5.9, 4.28], "O18": [11.85, 8.94, 10.78], "O19": [10.72, 2.73, 11.84], "O20": [6.11, 3.66, 3.48], "O21": [3.36, 7.73, 4.37], "O22": [10.75, 1.38, 3.61], "O23": [0.74, 7.41, 3.54], "O24": [1.09, 4.45, 0.43], "O25": [10.9, 8.22, 8.24], "O26": [6.83, 5.93, 4.72], "O27": [7.34, 10.65, 6.46], "O28": [9.76, 2.86, 9.66], "O29": [2.49, 4.42, 9.53], "O30": [5.36, 8.13, 11.57], "O31": [5.08, 6.54, 2.51], "O32": [4.83, 9.87, 7.11], "O33": [9.37, 0.71, 1.64], "O34": [8.5, 4.32, 6.14], "O35": [7.92, 8.31, 6.05], "O36": [9.06, 9.84, 4.25], "O37": [0.17, 4.16, 8.31], "O38": [1.68, 2.04, 1.8], "O39": [10.62, 2.53, 6.91], "O40": [9.73, 5.13, 11.0], "O41": [7.64, 4.14, 8.94], "O42": [5.32, 7.67, 6.09], "O43": [-1.21, 10.54, 10.7], "O44": [2.3, 7.06, 1.43], "O45": [9.37, 5.84, 7.84], "O46": [1.03, 5.11, 5.94], "O47": [9.27, 8.24, 10.52], "O48": [0.05, 4.51, 2.79], "O49": [8.17, 2.11, 7.61], "O50": [3.13, 0.96, 8.37], "O51": [4.05, 9.06, 2.14], "O52": [7.53, 6.54, 10.31], "O53": [1.52, 9.93, 2.88], "O54": [2.13, 5.14, 3.78], "O55": [3.35, 3.11, 3.4], "O56": [2.87, 3.1, 7.06], "O57": [10.34, 6.9, 1.13], "O58": [4.72, 1.64, 1.7], "O59": [1.23, 2.74, 4.7], "O60": [5.44, 5.37, 10.97], "O61": [3.26, 9.29, 9.56], "O62": [6.61, 10.23, 1.36], "O63": [3.38, 4.55, 1.39], "O64": [5.05, 10.72, 10.9], "O65": [4.38, 2.5, 5.35], "O66": [4.72, 4.62, 8.47], "O67": [7.19, 1.25, 9.94], "O68": [7.52, 7.62, 1.45], "O69": [7.94, 5.13, 1.75], "O70": [11.21, 10.17, 6.13], "O71": [0.66, 6.06, 9.71], "O72": [6.82, 1.14, 3.43], "O73": [8.72, 3.01, 3.49], "O74": [9.09, 10.19, 8.16], "O75": [5.35, 1.66, 7.69], "Ta76": [2.46, 8.34, 2.86], "Ta77": [4.45, 6.31, 12.17], "Ta78": [7.82, 4.61, 3.48], "Ta79": [5.12, 9.08, 9.89], "Ta80": [0.24, 5.82, 4.24], "Ta81": [0.33, 6.09, 7.58], "Ta82": [2.77, 3.79, 5.21], "Ta83": [5.98, 8.61, 1.94], "Ta84": [0.95, 6.64, -0.04], "Ta85": [8.39, 6.34, 6.15], "Ta86": [1.78, 3.88, 2.24], "Ta87": [0.42, 0.71, 1.55], "Ta88": [11.29, 4.23, 10.46], "Ta89": [8.83, 1.56, -0.27], "Ta90": [9.37, 9.85, 6.15], "Ta91": [8.78, 6.74, 11.74], "Ta92": [8.68, 1.03, 3.46], "Ta93": [0.26, 1.14, 5.36], "Ta94": [10.26, 9.46, 9.58], "Ta95": [5.11, 2.06, 3.51], "Ta96": [3.45, 2.87, 8.94], "Ta97": [7.32, 11.47, 8.37], "Ta98": [3.45, 6.04, 8.92], "Ta99": [6.5, 5.53, 9.11], "Ta100": [6.09, 9.38, 5.7], "Ta101": [3.84, 0.93, 6.44], "Ta102": [4.97, 6.63, 4.59], "Ta103": [2.15, 10.82, 9.91], "Ta104": [9.28, 3.69, 7.79], "W105": [5.6, 1.16, 0.05]}}, "gap_in_hse06_ev": 4.84, "gap_in_r2scan_ev": 3.73, "levels": [{"charges": "+1/0", "above_valence_edge_in_hse06_ev": 3.45, "below_conduction_edge_in_hse06_ev": 1.4, "above_valence_edge_in_r2scan_ev": 2.79}, {"charges": "0/−1", "above_valence_edge_in_hse06_ev": 4.0, "below_conduction_edge_in_hse06_ev": 0.84, "above_valence_edge_in_r2scan_ev": 3.57}, {"charges": "−1/−2", "above_valence_edge_in_hse06_ev": 4.74, "below_conduction_edge_in_hse06_ev": 0.11, "above_valence_edge_in_r2scan_ev": 3.46, "notes_on_hse06": ["Here a carrier lies mainly on the film's atoms beyond the defect's first neighbours at charge −2, in a trap that the film has anyway or that the defect made."]}], "vertical_levels": [{"from_charge": "+1", "to_charge": "0", "above_valence_edge_in_hse06_ev": 4.27, "below_conduction_edge_in_hse06_ev": 0.58}, {"from_charge": "0", "to_charge": "+1", "above_valence_edge_in_hse06_ev": 2.54, "below_conduction_edge_in_hse06_ev": 2.3}, {"from_charge": "−1", "to_charge": "0", "above_valence_edge_in_hse06_ev": 3.21, "below_conduction_edge_in_hse06_ev": 1.63}], "u_by_charge_in_hse06_ev": {"0": 0.55}, "states_in_hse06": [{"charge": "+1", "unpaired_electrons": 0, "lowest_of_the_charges_tried_at_fermi_levels": "below 3.45 eV", "formation_energy_in_r2scan_ev": 0.82, "correction_included_in_hse06_ev": 0.06, "bonds_of_the_added_W": "O at 1.84, O at 1.86, O at 1.86, O at 1.93, O at 1.99, O at 2.02 Å", "unpaired_electrons_tried_in_either_method": [0], "starts": {"HSE06": 1, "r²SCAN": 6}, "largest_force_ev_per_angstrom": 0.017}, {"charge": "0", "unpaired_electrons": 1, "carriers": "on or beside the defect", "lowest_of_the_charges_tried_at_fermi_levels": "above 3.45 eV and below 4.00 eV", "formation_energy_in_r2scan_ev": 3.62, "bonds_of_the_added_W": "O at 1.87, O at 1.91, O at 1.92, O at 1.94, O at 2.02, O at 2.11 Å", "atoms_with_most_spin": [{"atom": "W105", "spin": 0.66}], "unpaired_electrons_tried_in_either_method": [1], "starts": {"HSE06": 1, "r²SCAN": 6}, "largest_force_ev_per_angstrom": 0.038}, {"charge": "−1", "unpaired_electrons": 2, "carriers": "on or beside the defect", "lowest_of_the_charges_tried_at_fermi_levels": "above 4.00 eV and below 4.74 eV", "formation_energy_in_r2scan_ev": 7.19, "correction_included_in_hse06_ev": 0.06, "bonds_of_the_added_W": "O at 1.93, O at 1.93, O at 2.00, O at 2.01, O at 2.03, O at 2.11 Å", "atoms_with_most_spin": [{"atom": "W105", "spin": 1.26}], "other_minima": [{"uncorrected_energy_over_this_in_hse06_ev": 0.47, "unpaired_electrons": 0}], "unpaired_electrons_tried_in_either_method": [0, 2], "starts": {"HSE06": 2, "r²SCAN": 11}, "largest_force_ev_per_angstrom": 0.032}, {"charge": "−2", "unpaired_electrons": 1, "carriers": "some trapped elsewhere in the film", "lowest_of_the_charges_tried_at_fermi_levels": "above 4.74 eV", "formation_energy_in_r2scan_ev": 10.65, "correction_included_in_hse06_ev": 0.35, "bonds_of_the_added_W": "O at 1.91, O at 1.94, O at 1.99, O at 2.01, O at 2.03, O at 2.13 Å", "atoms_with_most_spin": [{"atom": "W105", "spin": 1.25}, {"atom": "Ta82", "spin": -0.48, "from_the_added_atom_angstrom": 6.4, "bonds": "O at 1.95, O at 2.01, O at 2.03, O at 2.05, O at 2.09, O at 2.17, O at 2.27 Å"}], "trapped_pairs": [{"what": "a pair of electrons", "mainly_on": [{"atom": "Ta82", "share": 0.41, "from_the_added_atom_angstrom": 6.4, "bonds": "O at 1.95, O at 2.01, O at 2.03, O at 2.05, O at 2.09, O at 2.17, O at 2.27 Å"}]}], "other_minima": [{"uncorrected_energy_over_this_in_hse06_ev": -0.05, "unpaired_electrons": 3, "carriers": "some away from the defect"}, {"uncorrected_energy_over_this_in_hse06_ev": 0.05, "unpaired_electrons": 1}], "unpaired_electrons_tried_in_either_method": [1, 3], "starts": {"HSE06": 4, "r²SCAN": 12}, "largest_force_ev_per_angstrom": 0.016, "relaxed_positions_of_atoms_that_moved_over_0.15_angstrom": {"O65": [4.59, 2.6, 5.39], "Ta101": [3.8, 1.08, 6.37]}}]}